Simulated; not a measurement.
{"formula": "Sm2SiO4Te", "space_group": "P2_1/c", "property": "band gap", "method": {"name": "HSE06, without phonons or spin–orbit coupling, but for the values that name the coupling", "program": "our DFT code", "known_error": "In our tests on six semiconductors with 4f electrons in the core, HSE06's gap was narrower than the measured one, mostly an edge of absorption, by 0.35 eV on average and by up to 0.6."}, "notes": ["Real 4f levels can lie within the gap, and absorb light below it.", "Coordinates of k are in the reciprocal axes of the conventional cell.", "The remaining notes are on the crystal's structure and ground state.", "A real form can lie above another if it is made at high pressure or temperature. DFT can also misrank two forms, as r²SCAN puts rutile above anatase, and hcp Co above bcc.", "Sm is calculated as trivalent, with its 4f electrons held in the core, so their moment and levels are left out. Its PAW file is pslibrary's, regenerated with an added f projector that was set by agreement with VASP.", "Sm's empty 4f level may really lie below the conduction band, and narrow the gap.", "The ground state's values with spin–orbit coupling are our DFT code's without it, plus the changes that VASP finds in r²SCAN, since our DFT code can't add it with our PAW files that hold 4f electrons in the core."], "caution": "The crystal's structure or ground state is in some doubt; see the notes after the results.", "values": {"band_gap_eV": 2.51, "gap_type": "direct", "valence_top_at": "zone-boundary point k = (0.5, 0, 0)", "conduction_bottom_at": "zone-boundary point k = (0.5, 0, 0)", "least_direct_gap_eV": 2.51, "band_gap_with_spin_orbit_eV": 2.37, "least_direct_gap_with_spin_orbit_eV": 2.37}, "structure": {"cell": {"a": 9.789, "b": 6.361, "c": 8.643, "beta": 95.06}, "sites": [["Sm", "4e", 0.1056, 0.1525, 0.1946], ["Sm", "4e", 0.3446, 0.6963, 0.3354], ["Si", "4e", 0.1242, 0.6911, 0.0563], ["O", "4e", 0.0217, 0.1935, 0.9226], ["O", "4e", 0.1241, 0.6343, 0.8736], ["O", "4e", 0.1561, 0.5089, 0.1837], ["O", "4e", 0.2476, 0.6367, 0.5905], ["Te", "4e", 0.4083, 0.2147, 0.3816]], "relaxed_in": "r²SCAN", "starting_structure": "a measured one from the Crystallography Open Database"}, "ground_state": {"method": "r²SCAN", "program": "our DFT code", "energy_above_hull_meV_per_atom": 7, "band_gap_eV": 2.07, "band_gap_with_spin_orbit_eV": 1.94, "magnetic_order_without_4f_moments": "none"}, "notes_on_the_results": {"notes": ["The gap with spin–orbit coupling is HSE06's, less the 0.14 eV that the coupling takes from the gap in VASP's r²SCAN on this structure. That is only an estimate, and may be too wide, since VASP's band edges weren't searched for. The least direct gap with it is estimated in the same way. The coupling can't be added in our DFT code, since our PAW files with 4f electrons in the core are only scalar-relativistic.", "The remaining notes are on the crystal's structure and ground state.", "The crystal lies 7 meV per atom above another structure of this formula, a measured one (COD 1527015) in space group Pbcm.", "The ground state's band edges weren't searched for again with spin–orbit coupling, so its gap with that may be too wide."]}, "run_times": {"this_property": ["Our DFT code, HSE06 single point with band energies (32 atoms, 18 k-points, bands at 3 k-points): 6.3 min on 16 vCPUs (AMD EPYC)."]}}